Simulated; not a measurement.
{"formula": "Nb2VCo9", "space_group": "P4/mmm", "property": "magnetic ground state among collinear orders", "method": {"name": "r²SCAN", "program": "dft", "known_error": "On metals of V to Ni other than oxides and halides in our tests, it told rightly whether a magnet has a net moment or is an antiferromagnet in 82 of 96, made strong magnets' net moments 14% too large on average, and gave moments to 13 of 22 that have no magnetic order. Its competing phases and elements may have used any of our builds. Put on one zero, their energies agreed within 0.13 meV per atom in nine of ten, but about one magnetic run in fifty ended in another state."}, "notes": ["The moments are spins alone, and a site's is that within a sphere whose radius is about 0.4 of its atom's shortest bond.", "A label such as Co1 counts that element's sites, in the structure's order.", "Moments that are too large can reverse the polarisation's sign, as they do in iron.", "r²SCAN puts the magnetic metals Cr, Fe and Co too low in energy beside many of their compounds, so one that has been made can seem unstable, most of all where that element is among its competing phases.", "In our tests r²SCAN made most magnetic metals' net moments too large, a few by over half. A weak moment can be several times too large, and even a large one may not be real."], "caution": "Some of these results are doubtful; see the notes after them.", "values": {"magnetic_order": "ferrimagnetic", "kind_of_order_is_decided_in_this_method": true, "net_moment_μB_per_formula_unit": 5.45, "magnetisation_T": 0.46, "site_moments_μB": {"Nb": -0.33, "V": -1.12, "Co1": 1.42, "Co2": 0.68, "Co3": 0.77, "Co4": 1.05}, "spin_polarisation_at_fermi_level_percent": -89, "list_of_orders": [{"order": "the ground state's order (spins opposed in all of the Co4–V pairs at 2.46 Å, none of the Co2–Co3 pairs at 2.57 Å, none of the Co3–Co4 pairs at 2.57 Å and all of the Co2–V pairs at 5.64 Å)", "energy_meV_per_magnetic_atom": 0}, {"order": "spins opposed in all of the Co4–V pairs at 2.46 Å, half of the Co2–Co3 pairs at 2.57 Å, half of the Co3–Co4 pairs at 2.57 Å and none of the Co2–V pairs at 5.64 Å", "energy_meV_per_magnetic_atom": 24}, {"order": "spins opposed in all of the Co4–V pairs at 2.46 Å, none of the Co2–Co3 pairs at 2.57 Å, all of the Co3–Co4 pairs at 2.57 Å and none of the Co2–V pairs at 5.64 Å (0.8 μB on V)", "energy_meV_per_magnetic_atom": 24}]}, "structure": {"cell": {"a": 3.6, "c": 10.694}, "sites": [["Nb", "2g", 0, 0, 0.3319], ["V", "1a", 0, 0, 0], ["Co", "1c", 0.5, 0.5, 0], ["Co", "2e", 0, 0.5, 0.5], ["Co", "2h", 0.5, 0.5, 0.3287], ["Co", "4i", 0, 0.5, 0.1567]], "relaxed_in": "r²SCAN", "starting_structure": "a calculated one from the Alexandria database"}, "ground_state": {"method": "r²SCAN", "program": "dft", "energy_above_hull_meV_per_atom": 52}, "notes_on_the_results": {"notes": ["By their coarse meshes of k-points, the list's energies can be several meV off.", "The polarisation is averaged over about 0.1 eV, and is negative since it favours the minority spin.", "Spins are opposed in all of the Co4–V pairs at 2.46 Å and in all of the Co1–V pairs at 2.55 Å.", "This is the lowest state found from 83 collinear starts. The list's distances and energies, per V or Co atom, are from rougher runs with fewer k-points, on the structure relaxed from parallel spins. Some spins of a parallel start turned over by themselves, so there is no relaxed parallel state to compare with. The list leaves out further states, from +31 up."]}}